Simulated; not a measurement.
{"formula": "Ga(IO3)3", "space_group": "P6_3", "property": "point defect", "of": {"defect": "Cl on O's site", "site": ["O", "6c", 0.0482, 0.2207, 0.8928]}, "method": {"name": "HSE06 supercell at one k-point, with the atoms held where r²SCAN left them after a search in PBEsol, and corrected for its size", "program": "VASP 6.6.1, with our DFT code for the band gap and the permittivities, and pydefect 0.10.1 for the correction"}, "notes": ["Only the nearest neighbours are listed, so longer bonds may be left out.", "The remaining notes are on the crystal's structure and ground state.", "The gap in r²SCAN is typically 20 to 30% too narrow, by our tests."], "caution": "Some of these results are doubtful; see the notes after them.", "values": {"host_band_gap_eV": 4.91, "stable_charges": [1, 0, -1], "transition_levels": [{"charges": "+1/0", "above_valence_band_eV": 2.89, "below_conduction_band_eV": 2.02}, {"charges": "0/-1", "above_valence_band_eV": 2.93, "below_conduction_band_eV": 1.97}]}, "structure": {"cell": {"a": 9.128, "c": 5.308}, "sites": [["Ga", "2b", "1/3", "2/3", 0], ["I", "6c", 0.0226, 0.3364, 0.642], ["O", "6c", 0.0482, 0.2207, 0.8928], ["O", "6c", 0.127, 0.5498, 0.7894], ["O", "6c", 0.1915, 0.7128, 0.2283]], "relaxed_in": "r²SCAN", "starting_structure": "a measured one from the Crystallography Open Database"}, "ground_state": {"method": "r²SCAN", "program": "our DFT code", "energy_above_hull_meV_per_atom": 0, "magnetic_order": "none"}, "notes_on_the_results": {"notes": ["Charges from +1 to −1 were calculated, in a supercell of 78 atoms whose images lie 10.6 Å apart. There, at one mean-value k-point, away from Γ, VASP relaxed 13 defect structures with PBEsol, and then, with r²SCAN, the best at each charge that the defect held. A relaxation stops, often at its first step in the second functional, once it is predicted to gain under 4 meV more in the first or 8 meV in the second, and that gain is counted. One that runs out of steps may have up to 50 meV left. The size correction (after Kumagai and Oba) uses a static permittivity of 6.7 to 8.8 by axis. Of three sites it is on the one that is lowest at a charge of +1, by 0.37 and 0.96 eV in PBEsol. Its other charges were started only there, and on another site its levels may differ.", "VASP then ran HSE06 on three of the defect's structures and on the perfect cell, with the atoms held. Those are the states that were stable in r²SCAN or might become so, and the hybrid hasn't tested any other charge. The valence-band top is the perfect cell's highest level, moved by r²SCAN's step from its k-point to the true top, and the gap of 4.9 eV is HSE06's by our DFT code. These values leave out spin–orbit coupling, which narrows the ground state's gap by 0.06 eV.", "As the Fermi level rises through the gap, the defect's charge goes from +1 to 0, then −1. (+1/0) lies 2.89 eV above the valence-band top and 2.02 eV below the conduction-band bottom. (0/−1) lies 2.93 eV above the valence-band top and 1.97 eV below the conduction-band bottom.", "Counting from the valence-band top, the study from r²SCAN's energies, in the same gap, has (+1/0) at 2.86 eV; (0/−1) at 3.01 eV.", "At a charge of +1, it has 1 I at 2.37 Å, where O had 1 I at 1.79 Å, and lies 0.5 Å off the site. At a charge of 0, with one unpaired electron and 76% of the atoms' spin on one I and one Cl, it has 3 I at 2.70 to 3.02 Å and 7 O at 2.94 to 3.26 Å, where O had 3 I at 1.79 to 3.16 Å and 5 O at 2.69 to 3.23 Å, and lies 0.6 Å off the site. At a charge of −1, it has 3 I at 2.58 to 3.09 Å and 5 O at 2.95 Å, where O had 2 I at 1.79 to 2.68 Å and 1 O at 2.89 Å, and lies 0.9 Å off the site.", "The charge 0 is stable by only 0.02 eV, which is within this method's error, so it may not be stable at all. HSE06 often makes so wide a gap too narrow, by a few tenths of an eV or, in the widest, by over 2 eV, so levels may lie further from one edge or both than is given, and one just inside the true gap may be missed."], "on_the_method": {"known_error": "Twenty donors' levels were 0.13 eV from measured ones on average, but the eight deeper than 0.1 eV were 0.3 off and the worst 1.2."}}, "run_times": {"this_property": ["Our DFT code, r²SCAN single point (26 atoms, 45 k-points): 16 s on 4 vCPUs (AMD EPYC).", "Our DFT code, HSE06 single point with band energies (26 atoms, 16 k-points, bands at 2 k-points): 63 s on 16 vCPUs (AMD EPYC).", "Our DFT code, r²SCAN single point with band energies (26 atoms, 96 k-points, bands at 4 k-points): 23 s on 4 vCPUs (AMD EPYC).", "Our DFT code, r²SCAN DFPT Γ-point phonons, permittivity and Born charges with their ground state (26 atoms, 45 k-points, further k-points of its own for the field's response): 76 s on 16 vCPUs (AMD EPYC).", "pydefect, finite-size charge corrections, 14 runs: 2 to 3 s each on 4 vCPUs, summing to 37 s.", "Its runs, timed or not, include those on the perfect crystal, and the semilocal search for the defect's structures."]}}